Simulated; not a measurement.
{"formula": "YZr2Cu", "space_group": "P4mm", "property": "optical response and colour of a metal", "method": {"name": "r²SCAN", "program": "dft", "known_error": "In our tests on 21 metals, its reflectance near 633 nm missed the measured one by 4 percentage points in the median, but by 19 to 28 in copper, TiN and AuAl₂, and in an earlier test by 38 in VN."}, "notes": ["The spectrum is that of independent particles, without local fields or spin–orbit coupling. The free electrons' damping isn't calculated, but taken as 0.1 eV. The transitions between bands are smeared by 0.1 eV, and their lifetimes, which would smooth peaks and dips, are left out.", "A reflectance is a flat surface's at normal incidence, and the colour is that of its mirror reflection in daylight. They and ε are means over polarisations. The film is free-standing and has that mean ε, and the sunlight is AM1.5G. The sphere is far smaller than the wavelength, and a value for a range is a mean over photon energy. The dip is the lowest clear local minimum from 390 to 750 nm, and its place is only rough.", "r²SCAN puts the filled d bands of Cu too high, so any transitions from them begin too low, in a true metal by some tenths of an eV.", "The lowest plasmon is taken as the first energy at which ε₁ rises through zero with an ε₂ under 2, or under 5 if that zero is sharp. The strongest peak of energy loss can lie far higher. Over 8 eV ε₁ often grazes zero, so the plasmon can be many eV wide, and another zero could have counted. Its energy hasn't been tested against measurement."], "values": {"unscreened_plasma_energy_of_free_electrons_eV": 3.12, "least_unscreened_plasma_energy_over_polarisations_eV": 2.03, "polarisation_of_plasmon_and_onset": "across c", "lowest_plasmon_eV": 13.47, "interband_onset_eV": null, "reflectance_percent": {"450 nm": 56, "550 nm": 54, "633 nm": 62, "650 nm": 62}, "permittivity_at_633_nm": {"ε1": -7.4, "ε2": 20}, "dip_in_reflectance": {"wavelength_nm": 520, "reflectance_percent": 48}, "interband_ε2": {"0.5 eV": 62, "0.75 eV": 60, "1 eV": 51, "1.25 eV": 43, "1.5 eV": 29, "2 eV": 19, "3 eV": 11, "5 eV": 7.4}, "plasmonic_quality_−ε1/ε2_at_633_nm": 0.37, "colour_CIELAB": {"L*": 79, "a*": 8, "b*": 1, "C*": 8}, "sunlight_absorbed_by_an_opaque_piece_percent": 38, "daylight_through_a_10_nm_film_percent": 29, "width_of_hyperbolic_range_eV": 0.0, "absorption_of_a_small_sphere_in_water_um2_per_um3": {"400 to 700 nm": 18, "700 to 1350 nm": 4.2}, "mean_interband_ε2_from_800_to_2500_nm": 49}, "structure": {"cell": {"a": 3.293, "c": 8.246}, "sites": [["Y", "1a", 0, 0, 0], ["Zr", "1a", 0, 0, 0.4227], ["Zr", "1b", 0.5, 0.5, 0.6761], ["Cu", "1b", 0.5, 0.5, 0.2372]], "relaxed_in": "r²SCAN", "starting_structure": "a calculated one from the Alexandria database"}, "ground_state": {"method": "r²SCAN", "program": "dft", "energy_above_hull_meV_per_atom": 73, "magnetic_order": "none"}, "notes_on_the_results": {"notes": ["The free electrons' plasma energy is 3.12 eV (3.5 across c and 2.0 along c). The plasmon is given for light polarised across c, where the crystal conducts best. That polarisation's ε₁ first rises through zero at 0.73 eV, but with an ε₂ of 50 that is too damped to count as a plasmon. The lowest zero that is sharp, or has little loss, is the plasmon at 13.47 eV.", "Up to 8 eV, the mean ε₂ of the transitions between bands has local peaks of 17 at 2.6 eV and 4.2 at 7.7 eV. For light polarised across c, the ε₂ of the transitions between bands is already over 1 at 0.3 eV, the lowest energy that is looked at, so no onset is given. A clear window, in which it stays under 1 just above the plasmon, is looked for only where the plasmon lies under 5 eV.", "Between 0.5 and 5 eV, a small sphere of it in water absorbs with its most prominent peak at 2.32 eV, where its cross-section for each volume is 20 μm² per μm³ and ε is −3.7 + 11i for the polarisation that absorbs most. By 5 eV that cross-section has risen further, to 71. The sphere's plasmon needs ε₁ near −3.5 and a small ε₂.", "From 0.3 eV, the lowest energy that is looked at, to 0.73 eV, ε₁ is negative for one polarisation and positive for another, and that is the widest of several such stretches. But to count as hyperbolic it has to be larger in size than ε₂ in both, and no such range is 0.05 eV wide. Within that stretch it comes nearest at 0.37 eV, where ε is −38 + 84i across c and 37 + 82i along c."]}, "run_times": {"this_property": ["r²SCAN single point with independent-particle optics (4 atoms, 726 k-points, 363-point k-mesh for the optics, 69 bands, k·p interpolation between the k-points): 34 s on 4 vCPUs (AMD EPYC)."]}}